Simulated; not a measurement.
{"formula": "Sc4CoRh2", "space_group": "R-3m", "property": "orbital make-up of the electronic states", "method": {"name": "r²SCAN, with Löwdin's projections of the states", "program": "our DFT code", "known_error": "In our tests on 61 crystals, our DFT code and VASP agreed within 0.05 eV on a centre and 1 point on a share nine times in ten, but another choice of orbitals often changes a share by 10 to 60% of itself, and typically moves a centre by 0.1 eV, or by 0.3 for an early metal's d and 0.7 for a metal's p."}, "notes": ["Our DFT code projects the states on free atoms' orbitals, made orthogonal by Löwdin's method, and our own script averages over energy, so counts and shares are approximate.", "A shell's centre is the mean energy of the middle 80% of its filled states, over all its element's atoms, and its marks are the means around their 10% and 90% points. Its count includes its share of the bonds, so a formally empty shell has one too.", "Energies are from the Fermi level, and states are counted down to −12 eV, or −17 for Sc 3d. A shell may have gaps between its marks, so its centre is a mean and needn't be a level. Weight in a distant band can pull a mark far out, and the centre too.", "Densities of states are of both spins, and are converged to about 5%, except beside narrow peaks and in dips. Those at the Fermi level are averaged over about 0.1 eV, so beside a steep edge they take in its tail.", "The rest of the states lies in shells that aren't named, such as most elements' outer s, or in no orbital, as between the atoms. Most metals' empty p shells aren't projected on, so their neighbours' counts and shares take in part of that weight.", "The d shell of Sc is wide enough to take in part of the neighbours' states, so its weight in the filled states and at the Fermi level can be too high.", "The remaining notes are on the crystal's structure and ground state.", "r²SCAN puts the magnetic metals Cr, Fe and Co too low in energy beside many of their compounds, so one that has been made can seem unstable, most of all where that element is among its competing phases.", "r²SCAN can give a metal moments that are too large, or that the real one lacks, and can choose the wrong order."], "caution": "The crystal's structure or ground state is in some doubt; see the notes after the results.", "values": {"filled_shells": {"Sc 3d": {"electrons_per_atom": 1.8, "centre_eV": -1.86, "lower_mark_eV": -3.4, "upper_mark_eV": -0.2}, "Co 3d": {"electrons_per_atom": 7.9, "centre_eV": -1.57, "lower_mark_eV": -3.1, "upper_mark_eV": -0.7}, "Rh 4d": {"electrons_per_atom": 8.5, "centre_eV": -2.77, "lower_mark_eV": -3.4, "upper_mark_eV": -1.8}}, "states_at_the_fermi_level_per_eV_per_atom": 0.59, "mean_states_per_eV_per_atom_in_ranges_from_the_fermi_level": {"−1.5 to 0 eV": 0.93, "−0.3 to 0 eV": 0.94, "0 to 0.3 eV": 0.5, "0 to 1.5 eV": 0.66}, "shares_at_the_fermi_level_percent": {"Sc 3d": 57, "Co 3d": 11, "Rh 4d": 7, "the rest": 26}, "states_at_the_fermi_level_per_eV_per_atom_of_its_element": {"Sc 3d": 0.58, "Co 3d": 0.44, "Rh 4d": 0.13}}, "structure": {"cell": {"a": 4.497, "c": 21.92}, "sites": [["Sc", "6c", 0, 0, 0.1252], ["Sc", "6c", 0, 0, 0.3761], ["Co", "3a", 0, 0, 0], ["Rh", "6c", 0, 0, 0.2523]], "relaxed_in": "r²SCAN", "starting_structure": "a calculated one from the Alexandria database"}, "ground_state": {"method": "r²SCAN", "program": "our DFT code", "energy_above_hull_meV_per_atom": 74, "magnetic_order": "antiferromagnetic"}, "notes_on_the_results": {"notes": ["Within 1.5 eV of the Fermi level the density of states, per eV and atom and averaged over about 0.1 eV, is highest (1.82) at −1.00 eV. It stays above half of that from −1.83 to −0.83 eV, which reaches beyond those 1.5 eV. Within 1.5 eV of the Fermi level it is lowest (0.31) at −0.60 eV.", "The remaining notes are on the crystal's structure and ground state.", "In its magnetic order, a distortion strains the crystal by up to 0.5%, which is averaged out in the structure that is given."]}, "run_times": {"this_property": ["Our DFT code, r²SCAN single point with density of states (14 atoms, 200 k-points, 1,215-point k-mesh for the density of states, spin-polarised): 96 s on 16 vCPUs (AMD EPYC)."]}}